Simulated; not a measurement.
{"formula": "C16H13ClFN3O2S", "space_group": "P-1", "property": "orbital make-up of the electronic states", "method": {"name": "r²SCAN+rVV10, with Löwdin's projections of the states", "program": "our DFT code", "known_error": "In our tests on 61 crystals, our DFT code and VASP agreed within 0.05 eV on a centre and 1 point on a share nine times in ten, but another choice of orbitals often changes a share by 10 to 60% of itself, and typically moves a centre by 0.1 eV, or by 0.3 for an early metal's d and 0.7 for a metal's p."}, "notes": ["Our DFT code projects the states on free atoms' orbitals, made orthogonal by Löwdin's method, and our own script averages over energy, so counts and shares are approximate.", "A shell's centre is the mean energy of the middle 80% of its filled states, over all its element's atoms, and its marks are the means around their 10% and 90% points. Its count includes its share of the bonds, so a formally empty shell has one too.", "What a shell has below the lowest energy that is counted, as in the 2s bands of N, O and F, is left out, so its count can be short.", "Energies are from the valence-band top, and states are counted down to −12 eV. A shell may have gaps between its marks, so its centre is a mean and needn't be a level. Weight in a distant band can pull a mark far out, and the centre too.", "The shares of the highest filled and the lowest empty state are means over any states that are degenerate with them. Those within 0.3 eV can differ, since a flatter band nearby can outweigh that state.", "The rest of the states lies in shells that aren't named, such as most elements' outer s, or in no orbital, as between the atoms."], "caution": "The crystal's structure or ground state is in some doubt; see the notes after the results.", "structure": {"cell": {"a": 6.786, "b": 8.694, "c": 13.09, "alpha": 96.96, "beta": 88.46, "gamma": 95.11}, "sites": [["C", "2i", 0.1694, 0.3308, 0.0025], ["C", "2i", 0.1562, 0.0096, 0.3025], ["C", "2i", 0.1573, 0.9744, 0.1958], ["C", "2i", 0.1849, 0.1626, 0.3454], ["C", "2i", 0.1864, 0.0914, 0.1329], ["C", "2i", 0.2141, 0.2845, 0.2838], ["C", "2i", 0.2148, 0.2466, 0.1756], ["C", "2i", 0.2234, 0.5742, 0.2673], ["C", "2i", 0.237, 0.4447, 0.3328], ["C", "2i", 0.288, 0.6498, 0.5678], ["C", "2i", 0.3055, 0.8039, 0.6247], ["C", "2i", 0.313, 0.8155, 0.7322], ["C", "2i", 0.3167, 0.9394, 0.5758], ["C", "2i", 0.3324, 0.9616, 0.787], ["C", "2i", 0.3374, 0.0842, 0.6334], ["C", "2i", 0.3455, 0.0968, 0.7404], ["H", "2i", 0.0154, 0.2824, 0.0041], ["H", "2i", 0.1281, 0.9177, 0.3515], ["H", "2i", 0.179, 0.4398, 0.9694], ["H", "2i", 0.1363, 0.8549, 0.1608], ["H", "2i", 0.1809, 0.1933, 0.428], ["H", "2i", 0.1904, 0.062, 0.0503], ["H", "2i", 0.26, 0.2506, 0.956], ["H", "2i", 0.2857, 0.55, 0.6112], ["H", "2i", 0.3056, 0.7127, 0.7719], ["H", "2i", 0.2893, 0.6842, 0.3058], ["H", "2i", 0.3117, 0.9291, 0.4928], ["H", "2i", 0.3481, 0.1891, 0.5955], ["H", "2i", 0.3599, 0.2088, 0.7868], ["O", "2i", 0.3331, 0.6362, 0.0771], ["O", "2i", 0.4465, 0.4893, 0.8163], ["N", "2i", 0.2403, 0.3618, 0.1082], ["N", "2i", 0.2622, 0.4735, 0.4313], ["N", "2i", 0.2748, 0.6284, 0.4689], ["S", "2i", 0.3574, 0.5289, 0.1499], ["Cl", "2i", 0.0293, 0.4065, 0.7582], ["F", "2i", 0.3388, 0.9731, 0.8906]], "relaxed_in": "r²SCAN+rVV10", "starting_structure": "a measured one from the Crystallography Open Database"}, "values": {"filled_shells": {"C 2p": {"electrons_per_atom": 2.7, "centre_eV": -5.27, "lower_mark_eV": -9.6, "upper_mark_eV": -1.4}, "H 1s": {"electrons_per_atom": 0.7, "centre_eV": -5.97, "lower_mark_eV": -9.6, "upper_mark_eV": -3.3}, "O 2p": {"electrons_per_atom": 4.8, "centre_eV": -4.39, "lower_mark_eV": -7.8, "upper_mark_eV": -2.6}, "N 2p": {"electrons_per_atom": 3.3, "centre_eV": -4.35, "lower_mark_eV": -8.9, "upper_mark_eV": -0.5}, "S 3p": {"electrons_per_atom": 1.4, "centre_eV": -7.69, "lower_mark_eV": -9.8, "upper_mark_eV": -4.3}, "Cl 3p": {"electrons_per_atom": 5.0, "centre_eV": -3.61, "lower_mark_eV": -7.1, "upper_mark_eV": -2.3}, "F 2p": {"electrons_per_atom": 5.3, "centre_eV": -6.12, "lower_mark_eV": -9.5, "upper_mark_eV": -3.3}}, "shares_within_0.3_eV_of_the_valence_band_top_percent": {"C 2p": 67, "N 2p": 27, "O 2p": 1, "H 1s": 1, "Cl 3p": 1, "the rest": 2}, "shares_within_0.3_eV_of_the_conduction_band_bottom_percent": {"C 2p": 75, "N 2p": 16, "Cl 3p": 3, "O 2p": 1, "S 3p": 1, "the rest": 4}, "shares_of_the_highest_filled_state_percent": {"C 2p": 70, "N 2p": 26, "O 2p": 1, "H 1s": 1, "Cl 3p": 1, "the rest": 1}, "shares_of_the_lowest_empty_state_percent": {"C 2p": 76, "N 2p": 16, "Cl 3p": 2, "O 2p": 1, "S 3p": 1, "the rest": 4}}, "ground_state": {"method": "r²SCAN+rVV10", "program": "our DFT code", "energy_above_hull_meV_per_atom": 350, "magnetic_order": "none"}, "notes_on_the_results": {"notes": ["The remaining notes are on the crystal's structure and ground state.", "Its volume ends 7% smaller than in the measured structure from which it began. The calculation leaves out thermal and zero-point expansion.", "In our tests on crystals of molecules, so narrow a gap in r²SCAN+rVV10 was typically 25 to 40% narrower than HSE06's, which may itself be too narrow."]}, "run_times": {"this_property": ["Our DFT code, r²SCAN+rVV10 single point with density of states (74 atoms, 36 k-points, 280-point k-mesh for the density of states): 6.7 min on 16 vCPUs (Intel Xeon)."]}}